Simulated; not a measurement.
{"formula": "NiTa3S6", "space_group": "P6_322", "property": "electric field gradients and quadrupole couplings", "method": {"name": "r²SCAN", "program": "our DFT code", "known_error": "In our tests on 74 crystals, none a known magnet or with a U, 83 quadrupole couplings lay typically 10% from the measured ones, but small ones can be far off, and in four salts with nearly degenerate d orbitals Fe's Mössbauer splittings were mostly 1.6 to 3 times too large."}, "notes": ["The gradients are for atoms at rest. Vzz is the tensor's principal value of largest size. A coupling is the size of eQVzz/h, for the isotope's tabulated quadrupole moment Q (Stone, IAEA, INDC(NDS)-0833, 2021). A site's number counts its element's sites in the structure's order.", "Spin–orbit coupling is left out, which can move the gradients at and beside Ta. In our tests it moved some heavy elements' by next to nothing, and Bi's in Bi₂Se₃ by over half.", "The gradient at Ni is less sure than the known error says. In our repeats of gradients over 0.3 × 10²¹ V/m² that passed our other checks, our DFT code's and VASP's sizes differed by over a quarter at 17 of 48 sites of Ni and 12 of 44 of Ir, against 4% of all others.", "The gradients are those of the magnetic state, whose order, uneven filling of the orbitals or slight distortion can give a site a gradient or an asymmetry that the structure's symmetry forbids. Where it makes a site's atoms differ, the largest is given. An NQR line leaves out the hyperfine field of that order, which would split it.", "The remaining notes are on the crystal's structure and ground state.", "Without a U, r²SCAN can turn an insulating sulfide or selenide with moments into a metal, as r²SCAN did GaV₄S₈ in our tests, though most such metals had no gap in HSE06 either.", "r²SCAN can give a metal moments that are too large, or that the real one lacks, and can choose the wrong order."], "caution": "Some of these results are doubtful; see the notes after them.", "structure": {"cell": {"a": 5.768, "c": 12.02}, "sites": [["Ni", "2c", "1/3", "2/3", 0.25], ["Ta", "2a", 0, 0, 0], ["Ta", "4f", "1/3", "2/3", 0.5028], ["S", "12i", -0.0005, 0.3324, 0.8703]], "relaxed_in": "r²SCAN", "starting_structure": "a calculated one from the Materials Cloud three-dimensional crystals database, as copied in the data set Massive Atomic Diversity"}, "values": {"sites": {"Ni": {"Vzz_1e21_V_per_m2": -0.13, "asymmetry": 0.0, "isotope": "61Ni", "quadrupole_coupling_size_MHz": 0.508, "highest_NQR_line_MHz": 0.254}, "Ta1": {"Vzz_1e21_V_per_m2": -6.02, "asymmetry": 0.0, "isotope": "181Ta", "quadrupole_coupling_size_MHz": 462, "highest_NQR_line_MHz": 98.9}, "Ta2": {"Vzz_1e21_V_per_m2": -6.68, "asymmetry": 0.0, "isotope": "181Ta", "quadrupole_coupling_size_MHz": 512, "highest_NQR_line_MHz": 110}, "S": {"Vzz_1e21_V_per_m2": 4.15, "asymmetry": 0.41, "Vzz_axis": "towards a neighbouring Ni", "isotope": "33S", "quadrupole_coupling_size_MHz": 6.96, "highest_NQR_line_MHz": 3.58}}}, "ground_state": {"method": "r²SCAN", "program": "our DFT code", "energy_above_hull_meV_per_atom": 0, "magnetic_order": "antiferromagnetic"}, "notes_on_the_results": {"notes": ["By Löwdin's projections, S's p orbital along the axis of Vzz holds 1.48 electrons, and the two across it 1.53 each on average. These counts move charge from anions to cations, so they compare only between sites with like neighbours, and to about 0.03 electron. In our tests an imbalance of under 0.2 electron followed the gradient poorly.", "At Ni, Ta1 and Ta2, a coarser mesh of k-points may change the gradient by up to a quarter, or by 0.04 × 10²¹ V/m² where it is small."]}, "run_times": {"this_property": ["Our DFT code, r²SCAN single point with electric field gradients, 2 runs (20 atoms, spin-polarised): 46 s (324 k-points) and 80 s (726 k-points) on 16 vCPUs (AMD EPYC).", "Our DFT code, r²SCAN single point (20 atoms, 324 k-points, spin-polarised): 60 s on 16 vCPUs (AMD EPYC).", "Together these used 50 vCPU-minutes."]}}